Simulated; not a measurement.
{"formula": "Zr2Pd2GaBi", "space_group": "I-42d", "property": "refractive index and optical absorption", "method": {"name": "r²SCAN with spin–orbit coupling, by independent particles, with the shift that would give HSE06's gap without the coupling, and without excitons, local fields or phonons", "program": "dft", "known_error": "In our tests it missed 15 measured gaps of compounds of Tl, Pb or Bi by 0.4 eV on average, mostly too low, and eight refractive indices were 4% too high."}, "notes": ["Each transition is smeared by 0.1 eV, which limits how well an onset is placed.", "The onsets share the error of HSE06's gap. In our tests on nine compounds of Pd, Pt or Ir without moments, none an oxide, fluoride or chloride, HSE06 missed the measured gap by 0.3 eV on average, either way.", "The remaining notes are on the crystal's structure and ground state.", "The ground state's two gaps alone don't show whether spin–orbit coupling has inverted the bands.", "Without spin–orbit coupling, the gap in r²SCAN of a compound of Pb, Bi or Po can be far wider than the real one, as it is in PbTe and Bi₂Te₃."], "structure": {"cell": {"a": 6.332, "c": 12.609}, "sites": [["Zr", "8c", 0, 0, 0.2434], ["Pd", "8d", 0.237, 0.25, 0.125], ["Ga", "4a", 0, 0, 0], ["Bi", "4b", 0, 0, 0.5]], "relaxed_in": "r²SCAN", "starting_structure": "a calculated one from the Open Quantum Materials Database"}, "values": {"refractive_index_at_long_wavelengths": 4.48, "electronic_permittivity": 20.1, "refractive_index_at_589_nm": 5.21, "refractive_index_at_589_nm_by_polarisation": {"across c": 5.06, "along c": 5.49}, "birefringence_at_long_wavelengths": 0.019, "birefringence_at_589_nm": 0.433, "abbe_number": null, "onset_of_direct_absorption_at_1_per_μm_eV": 1.0, "onset_above_band_gap_eV": 0.38, "onset_of_direct_absorption_at_10_per_μm_eV": 1.4, "direct_absorption_at_589_nm_per_μm": 45, "efficiency_of_an_ideal_solar_cell_0.5_μm_thick_by_direct_absorption_percent": 15.3}, "ground_state": {"method": "r²SCAN", "program": "dft", "energy_above_hull_meV_per_atom": 0, "magnetic_order": "none"}, "notes_on_the_results": {"notes": ["Every transition is moved up by 0.09 eV, which without the coupling would make the least direct gap 0.65 eV, as in HSE06. The coupling narrows r²SCAN's least direct gap by 0.03 eV, to 0.53 eV, which the shift makes 0.62 eV. It narrows r²SCAN's band gap by 0.03 eV, and the same change turns the 0.65 eV in HSE06 into 0.61 eV.", "Direct absorption that is under 1 per μm, but can still matter in a thick piece, begins at the least direct gap of 0.62 eV.", "The polarisations' onsets lie close together: their spread, from where one reaches 1 per μm to where all do, is 0.04 eV.", "Up to 8 eV, the mean ε₂, smoothed, has a peak of 26 at 2.4 eV.", "Light of 589 nm lies above the direct gap, so the index there is the real part of a complex one, which we haven't tested and which can change fast with the wavelength. The mean index doesn't rise from 656 nm to 486, where it is 5.28 and 4.42, so it has no Abbe number.", "Sunlight (AM1.5G) offers 61.7 mA/cm² above the band gap of 0.61 eV, of which a film 500 nm thick on a mirror, with no reflection at its front, absorbs 49.1. With only the radiative loss of a perfect absorber with that gap, a film's efficiency would be 15.3%.", "Without the coupling, by the same functional and shift, absorption would reach 1 per μm at 1.01 eV, which is 0.36 eV above its band gap of 0.65 eV; at 589 nm the absorption would be 45 per μm and the index 5.34; a film's efficiency would be 16.6%."]}, "run_times": {"this_property": ["r²SCAN single point (12 atoms, 36 k-points): 11 s on 4 vCPUs (Intel Xeon).", "HSE06 single point with band energies (12 atoms, 75 k-points, bands at 1 k-point): 3.6 min on 16 vCPUs (AMD EPYC).", "r²SCAN+SOC single point with band energies (12 atoms, 75 k-points, with a search for the band edges): 2.7 min on 16 vCPUs (Intel Xeon).", "r²SCAN+SOC ground state and band symmetries (12 atoms, 4×4×4 k-mesh): 74 s on 16 vCPUs (Intel Xeon).", "r²SCAN+SOC single point with independent-particle optics (12 atoms, 147 k-points, 1,176-point k-mesh for the optics, 178 empty bands): 35 min on 16 vCPUs (AMD EPYC).", "r²SCAN single point with independent-particle optics (12 atoms, 147 k-points, 1,176-point k-mesh for the optics, 89 empty bands): 3.1 min on 16 vCPUs (AMD EPYC).", "r²SCAN single point with independent-particle optics (12 atoms, 147 k-points, 89 empty bands): 14 min on 4 vCPUs (Intel Xeon).", "Together these used 13 vCPU-hours."]}}